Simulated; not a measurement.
{"formula": "HgOsO4", "space_group": "C2/c", "property": "relaxed structure and formation energy", "method": {"name": "r²SCAN+rVV10", "program": "dft", "known_error": "On crystals of molecules or chains in our tests, it missed measured formation enthalpies by 0.07 eV per atom and volumes by 3% on average. Its competing phases and elements may have used any of our builds. Put on one zero, their energies agreed within 0.13 meV per atom in nine of ten, but about one magnetic run in fifty ended in another state."}, "notes": ["The values with spin–orbit coupling rest on a further run, with no atom moved. All the others leave it out.", "The hull is built from a list of measured and predicted phases of these elements, in the same method. Most of those were relaxed by a learned potential and then loosely by DFT, which in a few left the potential's cell as it was.", "In our tests the cohesive energies of 22 transition metals missed by 0.4 eV per atom on average, and a compound carries its elements' errors in proportion.", "The states at the Fermi level are averaged over about 0.1 eV.", "A label such as O1 counts that element's sites, in the structure's order.", "The formation energy is relative to solid Hg, hcp Os and O₂ molecules."], "structure": {"cell": {"a": 9.038, "b": 10.595, "c": 5.407, "beta": 120.97}, "sites": [["Hg", "4e", 0, 0.0092, 0.25], ["Os", "4e", 0, 0.6381, 0.25], ["O", "8f", 0.0985, 0.2665, 0.048], ["O", "8f", 0.1541, 0.4536, 0.7428]], "relaxed_in": "r²SCAN+rVV10", "before_relaxation": {"source": "a calculated one from the Alexandria database", "space_group": "C2/c", "cell": {"a": 9.795, "b": 12.429, "c": 5.607, "beta": 121.46}, "sites": [["Hg", "4e", 0, 0.0008, 0.25], ["Os", "4e", 0, 0.6472, 0.25], ["O", "8f", 0.0939, 0.2715, 0.0444], ["O", "8f", 0.1417, 0.433, 0.74]]}}, "values": {"formation_energy_eV_per_atom": -0.814, "energy_above_hull_meV_per_atom": 97, "cohesive_energy_eV_per_atom": 4.27, "band_gap_eV": 0.0, "states_at_fermi_level_per_eV_per_atom": 0.39, "unenhanced_sommerfeld_coefficient_mJ_per_K2_per_mol_of_atoms": 0.91, "density_g_per_cm3": 6.8, "volume_Å3_per_atom": 18.5, "magnetic_order": "none", "formation_energy_with_spin_orbit_eV_per_atom": -0.806, "band_gap_with_spin_orbit_eV": 0.0, "states_at_fermi_level_with_spin_orbit_per_eV_per_atom": 0.38, "dimensions_of_bonding": 1, "is_polar": false, "nearest_neighbours_Å": {"Os–O": 1.71, "Hg–Hg": 2.71}, "neighbours": {"Hg": "2 Hg at 2.71 Å (172° apart)", "Os": "4 O (2 at 1.71 and 2 at 1.72 Å) [OsO₄ tetrahedron]", "O1": "1 Os at 1.71 Å", "O2": "1 Os at 1.72 Å"}, "shortest_distances_of_other_pairs_Å": {"Hg–Os": 3.93, "Os–Os": 3.98}, "lowest_mixture_of_other_formulas": [{"formula": "Hg2Os2O7", "space_group": "Fd-3m", "share_of_atoms": 0.611, "formation_energy_eV_per_atom": -0.944, "structure_is_from": "the Materials Project"}, {"formula": "OsO4", "space_group": "C2/c", "share_of_atoms": 0.278, "formation_energy_eV_per_atom": -1.022, "structure_is_from": "the Materials Project"}, {"formula": "HgO", "space_group": "Pnma", "share_of_atoms": 0.111, "formation_energy_eV_per_atom": -0.448, "structure_is_from": "the Materials Project"}], "energy_above_that_mixture_meV_per_atom": 97}, "notes_on_the_results": {"notes": ["DFT reaches this structure both by itself and after a learned potential has taken the relaxation's first steps. No distortion of lower symmetry was looked for, except any that an order of spins or orbitals brings, so the crystal may be unstable against one.", "The strongest bonds, judged by their lengths, form chains and separate OsO₄ groups, and the shortest contact between those is O–O at 2.85 Å. That joins two of one kind of part, and not parts of different kinds.", "Another structure of this formula, one built by analogy with a form of HgReO₄, in space group P2_1/c, lies 2 meV per atom below the crystal, which counts as a tie, and its volume is about 8% smaller.", "No lower state came from starting with parallel or opposed spins. The relaxation ended with a net 0.17 μB in its cell of 12 atoms, which counts as only a trace, so the final run had no spin."]}, "run_times": {"relaxation_and_ground_state": ["The learned potential PET-MAD, first guess at the structure, which DFT may not use (12 atoms): 14 s on 4 vCPUs (AMD EPYC).", "r²SCAN+rVV10 single point, 2 runs (12 atoms, spin-polarised): 8 s (45 k-points) and 9 s (36 k-points) on 4 vCPUs (AMD EPYC).", "r²SCAN+rVV10 single point, 9 runs (light settings): from 3 s (12 atoms, 144 k-points) to 16 s (24 atoms, 72 k-points, spin-polarised) on 16 vCPUs, summing to 86 s.", "r²SCAN+rVV10 relaxation, 7 runs (12 atoms): from 7 s (168 k-points, spin-polarised, 2 steps) to 49 s (168 k-points, spin-polarised, 9 steps) on 16 vCPUs, summing to 2.5 min.", "r²SCAN+rVV10 single point with band energies (12 atoms, 192 k-points, bands at 303 k-points): 6 s on 16 vCPUs (AMD EPYC).", "r²SCAN+rVV10 single point with density of states (12 atoms, 90 k-points, 720-point k-mesh for the density of states): 9 s on 16 vCPUs (Intel Xeon).", "r²SCAN+rVV10+SOC single point with density of states (12 atoms, 90 k-points, 720-point k-mesh for the density of states): 35 s on 16 vCPUs (Intel Xeon).", "Together these used 78 vCPU-minutes."]}}